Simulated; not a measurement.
{"formula": "Cs2HI", "space_group": "R-3m", "property": "effective masses", "method": {"name": "r²SCAN+rVV10 without spin–orbit coupling or phonons, as the bare bands' conductivity masses, averaged over each edge's carriers at 300 K", "program": "The DFT code and BoltzTraP2 26.3.1", "known_error": "We have no test on bands as narrow as its holes', whose masses depend strongly on the functional, and whose real carriers often hop as small polarons, while in our tests the electrons' masses of 12 semiconductors were 8% off HSE06's."}, "notes": ["A carrier's mass is the harmonic mean over directions.", "The distance to the next band is the least at one k-point, among the states within 0.1 eV of the edge.", "Coordinates of k are in the reciprocal axes of the conventional cell.", "The remaining notes are on the crystal's structure and ground state.", "The gap in r²SCAN+rVV10 is typically 20 to 30% too narrow, by our tests."], "structure": {"cell": {"a": 4.915, "c": 24.616}, "sites": [["Cs", "6c", 0, 0, 0.2673], ["H", "3a", 0, 0, 0], ["I", "3b", 0, 0, 0.5]], "relaxed_in": "r²SCAN+rVV10", "starting_structure": "a calculated one from the Alexandria database"}, "values": {"electron_mass_mₑ": 0.55, "electron_masses_by_direction_mₑ": {"in the ab plane": 0.62, "along c": 0.46}, "electron_density_of_states_mass_mₑ": 0.54, "effective_density_of_conduction_states_at_300_K_per_cm3": 1e+19, "conduction_bottom_at": "zone-boundary point k = (0, 0, 1.5)", "distance_to_the_next_conduction_band_eV": 1.35, "hole_mass_mₑ": 6.8, "hole_masses_by_direction_mₑ": {"in the ab plane": 6.1, "along c": 9.1}, "hole_density_of_states_mass_mₑ": 11, "effective_density_of_valence_states_at_300_K_per_cm3": 8.8e+20, "valence_top_at": "zone-boundary point k = (0.5, 0, 0.5)", "distance_to_the_next_valence_band_eV": 0.92}, "ground_state": {"method": "r²SCAN+rVV10", "program": "dft", "energy_above_hull_meV_per_atom": 56, "magnetic_order": "none"}, "run_times": {"this_property": ["r²SCAN+rVV10 single point with band energies, 2 runs (4 atoms, 64 k-points): 9 s (bands at 42 k-points) and 11 s (bands at 91 k-points) on 4 vCPUs (Intel Xeon).", "r²SCAN+rVV10 single point with band energies, 3 runs (4 atoms, 64 k-points): from 7 s (bands at 250 k-points) to 9 s (bands at 320 k-points) on 16 vCPUs (Intel Xeon), summing to 24 s.", "BoltzTraP2, band interpolation and Boltzmann transport (4 atoms, 2 bands, 347 irreducible k-points): 4 s on 4 vCPUs (AMD EPYC).", "Together these used 8.0 vCPU-minutes."]}}